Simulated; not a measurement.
{"formula": "Bi2Se2S", "space_group": "R3m", "property": "point defect", "of": {"defect": "Se on S's site"}, "method": {"name": "HSE06 supercell at one k-point, with the atoms held where r²SCAN+rVV10 left them after a search in PBEsol, and corrected for its size", "program": "VASP 6.6.1, with our DFT code for the band gap and the permittivities, our DFT code for the step to the valence-band top, and pydefect 0.10.1 for the correction", "known_error": "This sort of defect wasn't checked systematically, but donors' levels deeper than 0.1 eV were 0.3 eV from measured ones on average, and anion vacancies' 0.5 eV. Any check of this hybrid's levels against measurement, here or in the notes, used r²SCAN's step from the supercell's highest filled level to the valence-band top. None was repeated with the hybrid's own step, which is used here. That step is calculated in our DFT code, and is taken to be the same in VASP."}, "notes": ["Charges from +4 to −2 were calculated, in a supercell of 50 atoms whose images lie 10.9 Å apart. There, at one mean-value k-point, away from Γ, VASP relaxed 26 defect structures with PBEsol, and then, with r²SCAN+rVV10, the best at each charge that the defect held. A relaxation stops, often at its first step in the second functional, once it is predicted to gain under 4 meV more in the first or 8 meV in the second, and that gain is counted. One that runs out of steps may have up to 50 meV left. The size correction (after Kumagai and Oba) uses a static permittivity of 13 to 83 by axis.", "No charge more positive than +4 was calculated, though it may reach one, so a level may be missing. An electron that might trap itself beside it wasn't sought. Only the nearest neighbours are listed, so longer bonds may be left out.", "The remaining notes are on the crystal's structure and ground state.", "The ground state's two gaps alone don't show whether spin–orbit coupling has inverted the bands.", "Without spin–orbit coupling, the gap in r²SCAN+rVV10 of a compound of Pb, Bi or Po can be far wider than the real one, as it is in PbTe and Bi₂Te₃.", "With spin–orbit coupling a gap in r²SCAN+rVV10 is usually too narrow, unless the bands are inverted, so it needn't be nearer the real one than the gap without."], "caution": "Some of these results are doubtful; see the notes after them.", "values": {"host_band_gap_eV": 1.11, "stable_charges": [4, 0], "further_charges_may_be_stable": true, "transition_levels": [{"charges": "+4/0", "above_valence_band_eV": null, "below_conduction_band_eV": null}]}, "structure": {"cell": {"a": 4.104, "c": 28.899}, "sites": [["Bi", "3a", 0, 0, 0], ["Bi", "3a", 0, 0, 0.1981], ["Se", "3a", 0, 0, 0.3876], ["Se", "3a", 0, 0, 0.5985], ["S", "3a", 0, 0, 0.8168]], "relaxed_in": "r²SCAN+rVV10", "starting_structure": "a calculated one from the Open Quantum Materials Database"}, "ground_state": {"method": "r²SCAN+rVV10", "program": "our DFT code", "energy_above_hull_meV_per_atom": 23, "magnetic_order": "none"}, "notes_on_the_results": {"notes": ["VASP then ran HSE06 on four of the defect's structures and on the perfect cell, with the atoms held. Those are the states that were stable in r²SCAN or might become so, and the hybrid hasn't tested any other charge. The valence-band top is the perfect cell's highest level, moved by HSE06's own step from its k-point to the true top, and the gap of 1.1 eV is HSE06's by our DFT code. These values leave out spin–orbit coupling, which narrows the ground state's gap by 0.65 eV. The step from the perfect cell's highest filled level to the valence-band top is 0.24 eV, by two HSE06 runs in our DFT code on r²SCAN+rVV10's structures: the perfect supercell at its one k-point, and the crystal's own cell on a k-mesh. Having only one k-point shifts that level, usually downwards through the exact exchange, and counting the step from it cancels that error.", "As the Fermi level rises through the gap, the defect's charge goes from +4 to 0. A charge between +4 and 0 may be stable too. No negative state was found to be stable in the gap.", "At a charge of 0, it has 3 Bi at 2.86 Å, where S had 3 Bi at 2.75 Å. At a charge of +4, it has 1 S at 2.20 Å and 1 Se at 2.40 Å, where S had 3 Bi at 2.75 Å (of which 3 Bi are now 3.15 to 4.69 Å away), and lies 1.8 Å off the site.", "That near the valence-band top, and at so high a charge, (+4/0) may not lie in the gap at all, given the error of the correction for the cell's size.", "With two or more holes, this defect may have a lower structure than the search found, since the atoms around it can then bond or move in more ways than were tried. So the values that this is likeliest to change aren't given, and the others are for the structures that were found.", "The remaining notes are on the crystal's structure and ground state.", "The crystal lies 23 meV per atom above another structure of this formula, one built by analogy with a form of Bi₂Te₂S, in space group R-3m."]}, "run_times": {"this_property": ["Our DFT code, r²SCAN single point, 2 runs (5 atoms): 7 s (100 k-points) and 9 s (338 k-points) on 4 vCPUs (AMD EPYC).", "Our DFT code, r²SCAN single point with band energies, 2 runs (5 atoms, 200 k-points): 10 s (bands at 7 k-points) and 19 s (bands at 104 k-points) on 4 vCPUs (AMD EPYC).", "Our DFT code, HSE06 single point with band energies (5 atoms, 121 k-points, bands at 5 k-points): 90 s on 16 vCPUs (AMD EPYC).", "Our DFT code, r²SCAN single point with band energies (5 atoms, 144 k-points, bands at 4 k-points): 7 s on 4 vCPUs (AMD EPYC).", "Our DFT code, r²SCAN DFPT Γ-point phonons, permittivity and Born charges with their ground state (5 atoms, 200 k-points, 675-point k-mesh for the density and further k-points of its own for the field's response): 69 s on 16 vCPUs (AMD EPYC).", "pydefect, finite-size charge corrections, 28 runs: 2 to 3 s each on 4 vCPUs, summing to 69 s.", "Our DFT code, HSE06 single point of the perfect supercell for the step to the valence-band top (50 atoms, 1 k-point): 14 s on 16 vCPUs (Intel Xeon).", "Our DFT code, HSE06 single point with band edges for the step to the valence-band top (5 atoms, 147 k-points): 9 s on 16 vCPUs (Intel Xeon).", "Its runs, timed or not, include those on the perfect crystal, and the semilocal search for the defect's structures."]}}